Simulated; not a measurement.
{"formula": "NiRu5Al6", "space_group": "Immm", "property": "electric field gradients and quadrupole couplings", "method": {"name": "r²SCAN", "program": "our DFT code", "known_error": "In our tests on 74 crystals, 83 quadrupole couplings of various elements lay typically 10% from the measured ones, and within 25% four times in five, though small ones can be far off."}, "notes": ["The gradients are for atoms at rest. Vzz is the tensor's principal value of largest size. A coupling is the size of eQVzz/h, for the isotope's tabulated quadrupole moment Q (Stone, IAEA, INDC(NDS)-0833, 2021). A site's number counts its element's sites in the structure's order.", "The gradient at Ni is less sure than the known error says. In our repeats of gradients over 0.3 × 10²¹ V/m² that passed our other checks, our DFT code's and VASP's sizes differed by over a quarter at 17 of 48 sites of Ni and 12 of 44 of Ir, against 4% of all others."], "caution": "Some of these results are doubtful; see the notes after them.", "values": {"sites": {"Ni": {"Vzz_1e21_V_per_m2": 1.98, "asymmetry": 0.43, "isotope": "61Ni", "quadrupole_coupling_size_MHz": 7.75, "highest_NQR_line_MHz": 3.99}, "Ru1": {"Vzz_1e21_V_per_m2": 8.45, "asymmetry": 0.0, "isotope": "101Ru", "quadrupole_coupling_size_MHz": 93.9, "highest_NQR_line_MHz": 28.2}, "Ru2": {"Vzz_1e21_V_per_m2": -0.97, "asymmetry": 0.86, "isotope": "101Ru", "quadrupole_coupling_size_MHz": 10.8, "highest_NQR_line_MHz": 2.92}, "Ru3": {"Vzz_1e21_V_per_m2": -4.23, "asymmetry": 0.05, "isotope": "101Ru", "quadrupole_coupling_size_MHz": 47.0, "highest_NQR_line_MHz": 14.1}, "Al1": {"Vzz_1e21_V_per_m2": 1.01, "asymmetry": 0.72, "Vzz_axis": "along a", "isotope": "27Al", "quadrupole_coupling_size_MHz": 3.58, "highest_NQR_line_MHz": 0.991}, "Al2": {"Vzz_1e21_V_per_m2": 0.92, "asymmetry": 0.01, "Vzz_axis": "along its bonds to Ni and Ru", "isotope": "27Al", "quadrupole_coupling_size_MHz": 3.27, "highest_NQR_line_MHz": 0.98}}}, "structure": {"cell": {"a": 4.189, "b": 5.95, "c": 12.554}, "sites": [["Ni", "2a", 0, 0, 0], ["Ru", "2d", 0.5, 0, 0.5], ["Ru", "4i", 0, 0, 0.3323], ["Ru", "4j", 0.5, 0, 0.1603], ["Al", "4h", 0, 0.2448, 0.5], ["Al", "8l", 0, 0.2522, 0.1679]], "relaxed_in": "r²SCAN", "starting_structure": "a calculated one from the Alexandria database"}, "ground_state": {"method": "r²SCAN", "program": "our DFT code", "energy_above_hull_meV_per_atom": 8, "magnetic_order": "none"}, "notes_on_the_results": {"notes": ["By Löwdin's projections, Al1's p orbital along the axis of Vzz holds 0.72 electrons, and the two across it 0.73 each on average; Al2's p orbital along the axis of Vzz holds 0.72 electrons, and the two across it 0.72 each on average. These counts move charge from anions to cations, so they compare only between sites with like neighbours, and to about 0.03 electron. In our tests an imbalance of under 0.2 electron followed the gradient poorly.", "At Ni, Ru1, Ru2 and Ru3, a coarser mesh of k-points may change the gradient by up to a quarter, or by 0.04 × 10²¹ V/m² where it is small.", "Where the asymmetry is near 1, Vzz's sign and axis say little."]}, "run_times": {"this_property": ["Our DFT code, r²SCAN single point with electric field gradients (12 atoms, 1,125 k-points): 12 s on 16 vCPUs (AMD EPYC).", "Our DFT code, r²SCAN single point with electric field gradients (12 atoms, 560 k-points): 23 s on 4 vCPUs (AMD EPYC).", "Our DFT code, r²SCAN single point (12 atoms, 560 k-points): 36 s on 4 vCPUs (AMD EPYC).", "Together these used 7.1 vCPU-minutes."]}}